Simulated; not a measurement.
{"material": "amorphous Sr₀.₈La₀.₂O₀.₈N₀.₂ on monolayer MoS₂", "family": "amorphous insulators on monolayer channels", "design": {"channel": "MoS2", "host": "Sr", "guest": "La", "share": 0.2, "nitrogen": 0.2}, "what": "one periodic stack of partly crystallised Sr₀.₈La₀.₂O₀.₈N₀.₂ and monolayer MoS₂, with two interfaces", "formula": "La11Mo12Sr44H8N11O48S24", "method": "A stack is periodic, with one perfect trigonal prismatic sheet of 12 formula units between the two faces of a film of the insulator. The film was melted and quenched alone by the learned potential PET-MAD, with every mass set to 25 u, and four hydrogens on each face, which extra anions balance (two H₂O in an oxide). Restraints kept it within 21 Å, the anions apart, and each hydrogen on an anion near its face. That potential, with D3's dispersion, laid the sheet on the film and set the stack's height. Then r²SCAN+rVV10 relaxed its atoms for up to about eight steps at Γ, and r²SCAN at one other k-point lined up the sheet and the film's middle by the potentials at their atoms. The insulator's edges are medians over 6 cells of the glass alone, which PET-MAD quenched and r²SCAN relaxed. They are from PBE0 with 1/ε∞ of exact exchange, in one snapshot of PET-MAD's zero-point and 300 K vibrations. The sheet is cut from the 2H crystal, as r²SCAN+rVV10 relaxes that. Its edges are the free sheet's in HSE06, each moved as spin–orbit coupling moves r²SCAN's. The code is our DFT code, but for the crystal, the spin–orbit shifts and the glass's ε∞, which are VASP's.", "check_against_measurements": {"summary": "This method failed its check, against 20 barriers for holes by photoemission on MoS₂ and WS₂ of one or more layers. A change of insulator was 1.31 eV off (root mean square), where 0.5 was allowed and predicting no change gives 1.28. The values were 1.0 eV off, and the worst, one each of TiO₂ and ZnO, 2.5 eV. Three changes of channel on silica were 0.95 eV off, against 0.57. Six conduction edges by internal photoemission were from 0.4 eV too low to 1.4 eV too high. These figures are from before hydrogen was tethered to the anions in the melt. The channel's gap, which the barrier for electrons subtracts, is unchecked, as are the density, the permittivity and the bonds.", "properties": {}}, "caveats": ["The barriers rest on the dipoles of the film's faces, which the potential and the assumed amount of hydrogen set, and the standard errors leave that out. The potential feels no long-range field, and nothing keeps a film unpolarised. So a stack's barriers are for the film's middle, between faces whose own can differ by 2 eV. An insulator that is grown on a sheet may meet it quite differently, and its screening of the sheet's gap isn't included.", "A stack has a gap if r²SCAN gives it over 0.3 eV at its one k-point. The others are averaged in, and the mean is unsound if they are the majority.", "By our own rule, a cell is partly crystallised if its cations' strongest Bragg peak is over half a perfect crystal's. Glassy ones have 0.15 to 0.4 of it, and some lie between.", "The hybrid's gaps of these glasses can miss those of real films by about 2 eV either way. Silica's is 9.9 eV against a measured 8.9 (Afanas'ev and Stesmans, 2000).", "The quick quench leaves defects in some films, such as molecules of water, or silicon with under four anions."], "caution": "Some of these results are doubtful; see the notes after them.", "this_stack": {"electron_barrier_ev": null, "hole_barrier_ev": null, "r2scan_gap_at_one_k_point_ev": 0.066}, "mean_of_all_stacks": {"electron_barrier_ev": null, "hole_barrier_ev": null, "percent_with_a_gap": 0.0}, "partly_crystallised": true, "strongest_bragg_peak_of_the_cations": 0.979, "closest_pair_across_without_hydrogen": {"atoms": "S–O", "angstrom": 2.91}, "hydrogens_on_no_anion": 0, "oxygens_with_two_or_more_hydrogens": 0, "quench_ps": 15.0, "structure_from_learned_potential": {"lattice_angstrom": [[11.0, 0.0, 0.0], [-5.5, 9.526, 0.0], [0.0, 0.0, 27.087]], "sites_fractional": [["Mo", 0.1714, 0.6791, 0.0562], ["S", 0.8372, 0.345, 0.9983], ["S", 0.8411, 0.3479, 0.1133], ["Mo", 0.3404, 0.0135, 0.0569], ["S", 0.0044, 0.6779, 0.9983], ["S", 0.0044, 0.678, 0.1132], ["Mo", 0.174, 0.1783, 0.0559], ["S", 0.8377, 0.8445, 0.9992], ["S", 0.8409, 0.8462, 0.1139], ["Mo", 0.3411, 0.5122, 0.0567], ["S", 0.0045, 0.1763, 0.9989], ["S", 0.0065, 0.1804, 0.1116], ["Mo", 0.5098, 0.8459, 0.0586], ["S", 0.1749, 0.514, 0.9983], ["S", 0.1719, 0.5131, 0.1121], ["Mo", 0.5061, 0.3454, 0.057], ["S", 0.1738, 0.0118, 0.9988], ["S", 0.1724, 0.0114, 0.113], ["Mo", 0.6726, 0.6783, 0.0575], ["S", 0.3413, 0.3461, 0.9986], ["S", 0.3385, 0.3439, 0.114], ["Mo", 0.8372, 0.0108, 0.0568], ["S", 0.5075, 0.6799, 0.0001], ["S", 0.5063, 0.6771, 0.1156], ["Mo", 0.6726, 0.1789, 0.0573], ["S", 0.3429, 0.8457, 0.002], ["S", 0.3403, 0.8463, 0.1139], ["Mo", 0.8383, 0.5121, 0.0562], ["S", 0.5067, 0.1791, 0.9996], ["S", 0.5059, 0.1797, 0.1146], ["Mo", 0.0058, 0.8448, 0.0557], ["S", 0.6713, 0.5126, 0.9995], ["S", 0.6729, 0.5119, 0.1146], ["Mo", 0.0051, 0.3464, 0.055], ["S", 0.6721, 0.0124, 0.0], ["S", 0.675, 0.0144, 0.1157], ["N", 0.5142, 0.9076, 0.5729], ["O", 0.0947, 0.2003, 0.3184], ["Sr", 0.1406, 0.2271, 0.8172], ["O", 0.7548, 0.3801, 0.3523], ["O", 0.2609, 0.286, 0.4989], ["O", 0.623, 0.132, 0.8606], ["Sr", 0.1946, 0.5887, 0.4047], ["O", 0.9304, 0.3075, 0.8163], ["O", 0.4879, 0.7389, 0.281], ["Sr", 0.8145, 0.7328, 0.4441], ["O", 0.8423, 0.5806, 0.2383], ["O", 0.7941, 0.231, 0.6426], ["Sr", 0.1343, 0.8939, 0.8188], ["O", 0.6799, 0.6658, 0.7548], ["O", 0.4068, 0.7046, 0.6784], ["Sr", 0.8625, 0.5895, 0.7467], ["Sr", 0.024, 0.851, 0.2111], ["N", 0.3699, 0.8469, 0.3884], ["Sr", 0.3401, 0.9981, 0.5918], ["N", 0.0467, 0.1821, 0.7183], ["Sr", 0.4775, 0.9158, 0.9017], ["Sr", 0.8615, 0.9223, 0.7444], ["O", 0.8994, 0.4513, 0.536], ["O", 0.0935, 0.5478, 0.3125], ["La", 0.9664, 0.4757, 0.6272], ["O", 0.7911, 0.5475, 0.6435], ["Sr", 0.4926, 0.4109, 0.7822], ["O", 0.1739, 0.0768, 0.2215], ["O", 0.0867, 0.8632, 0.3198], ["La", 0.8675, 0.2522, 0.7392], ["La", 0.8166, 0.0682, 0.4437], ["O", 0.5204, 0.5887, 0.5724], ["La", 0.2342, 0.7755, 0.7075], ["O", 0.6895, 0.0144, 0.7486], ["Sr", 0.9209, 0.2866, 0.3291], ["Sr", 0.1951, 0.924, 0.405], ["Sr", 0.4462, 0.2173, 0.4808], ["La", 0.3484, 0.6707, 0.588], ["Sr", 0.4486, 0.8847, 0.4786], ["Sr", 0.0808, 0.3643, 0.5164], ["Sr", 0.3038, 0.4793, 0.2953], ["O", 0.1503, 0.0666, 0.6083], ["O", 0.3767, 0.1827, 0.3907], ["O", 0.8984, 0.7691, 0.534], ["Sr", 0.3065, 0.8143, 0.2943], ["O", 0.9885, 0.3122, 0.4262], ["Sr", 0.5968, 0.2917, 0.6681], ["N", 0.2494, 0.6279, 0.5035], ["O", 0.4046, 0.0205, 0.6821], ["O", 0.6466, 0.8201, 0.4615], ["Sr", 0.8154, 0.3998, 0.4439], ["N", 0.9514, 0.6211, 0.8311], ["Sr", 0.7556, 0.7145, 0.8599], ["Sr", 0.7012, 0.1742, 0.5548], ["N", 0.3814, 0.5061, 0.3887], ["O", 0.6262, 0.4612, 0.8553], ["O", 0.3072, 0.1433, 0.7858], ["Sr", 0.7025, 0.5119, 0.555], ["O", 0.7539, 0.0306, 0.3557], ["O", 0.8374, 0.9093, 0.2514], ["La", 0.0829, 0.6992, 0.5146], ["Sr", 0.1428, 0.5354, 0.8352], ["Sr", 0.5999, 0.6231, 0.6688], ["Sr", 0.9693, 0.1401, 0.6289], ["O", 0.5238, 0.253, 0.5705], ["Sr", 0.9669, 0.8111, 0.6299], ["O", 0.0987, 0.3323, 0.8904], ["Sr", 0.0286, 0.1659, 0.222], ["Sr", 0.0356, 0.5027, 0.2153], ["O", 0.6869, 0.3282, 0.7556], ["Sr", 0.6435, 0.6558, 0.252], ["O", 0.9955, 0.6569, 0.4222], ["Sr", 0.5036, 0.0774, 0.7814], ["O", 0.1429, 0.4065, 0.6068], ["Sr", 0.6003, 0.9564, 0.6649], ["O", 0.9885, 0.9926, 0.4243], ["Sr", 0.5548, 0.1017, 0.3687], ["N", 0.4071, 0.3524, 0.6818], ["Sr", 0.1884, 0.2542, 0.4056], ["O", 0.0439, 0.5216, 0.7087], ["Sr", 0.6492, 0.9808, 0.2514], ["O", 0.3169, 0.8181, 0.7841], ["Sr", 0.2348, 0.4452, 0.7041], ["N", 0.6131, 0.8279, 0.8628], ["O", 0.058, 0.8439, 0.7171], ["O", 0.7584, 0.6984, 0.3509], ["La", 0.7573, 0.3701, 0.859], ["N", 0.217, 0.8418, 0.8985], ["O", 0.8895, 0.1033, 0.5307], ["La", 0.5488, 0.437, 0.3678], ["O", 0.1969, 0.4167, 0.2147], ["Sr", 0.0789, 0.0328, 0.5181], ["Sr", 0.5004, 0.7415, 0.7837], ["O", 0.9561, 0.9712, 0.8277], ["Sr", 0.7092, 0.8463, 0.5552], ["O", 0.492, 0.0687, 0.2821], ["O", 0.7854, 0.881, 0.6437], ["O", 0.2501, 0.9496, 0.4992], ["O", 0.1467, 0.727, 0.6049], ["Sr", 0.3036, 0.1438, 0.2907], ["Sr", 0.6403, 0.3076, 0.2519], ["N", 0.4976, 0.4111, 0.2863], ["La", 0.9283, 0.6201, 0.3327], ["N", 0.8412, 0.2479, 0.242], ["Sr", 0.3391, 0.3291, 0.5921], ["O", 0.6445, 0.1461, 0.4618], ["La", 0.9272, 0.956, 0.3301], ["O", 0.1812, 0.7547, 0.2161], ["Sr", 0.5531, 0.7716, 0.3689], ["La", 0.2322, 0.1212, 0.7041], ["Sr", 0.4466, 0.5482, 0.4791], ["O", 0.3053, 0.4843, 0.7889], ["Sr", 0.8185, 0.0726, 0.8649], ["O", 0.6356, 0.4749, 0.4641], ["H", 0.8193, 0.5689, 0.2033], ["H", 0.2638, 0.4276, 0.1897], ["H", 0.2428, 0.791, 0.1878], ["H", 0.8198, 0.2287, 0.2047], ["H", 0.2217, 0.9143, 0.923], ["H", 0.1565, 0.7517, 0.9177], ["H", 0.9886, 0.6591, 0.866], ["H", 0.1485, 0.3435, 0.9207]]}, "structure_after_r2scan": {"lattice_angstrom": [[11.0, 0.0, 0.0], [-5.5, 9.526, 0.0], [0.0, 0.0, 27.087]], "sites_fractional": [["Mo", 0.1839, 0.7499, 0.0546], ["S", 0.8481, 0.4164, 0.9951], ["S", 0.8504, 0.4172, 0.1122], ["Mo", 0.3494, 0.0873, 0.0548], ["S", 0.0152, 0.7487, 0.9974], ["S", 0.0152, 0.7504, 0.1105], ["Mo", 0.1832, 0.2497, 0.0525], ["S", 0.8491, 0.9167, 0.9954], ["S", 0.8511, 0.9183, 0.1116], ["Mo", 0.3536, 0.5861, 0.0536], ["S", 0.0154, 0.2499, 0.9952], ["S", 0.0167, 0.2504, 0.11], ["Mo", 0.5183, 0.9135, 0.0553], ["S", 0.1842, 0.5852, 0.9958], ["S", 0.1836, 0.5816, 0.1104], ["Mo", 0.5186, 0.4184, 0.0538], ["S", 0.1847, 0.0845, 0.9952], ["S", 0.1827, 0.0863, 0.111], ["Mo", 0.6822, 0.7515, 0.054], ["S", 0.3522, 0.4183, 0.9958], ["S", 0.3507, 0.4167, 0.1103], ["Mo", 0.8497, 0.0831, 0.0534], ["S", 0.5185, 0.7506, 0.9955], ["S", 0.5174, 0.7484, 0.1132], ["Mo", 0.685, 0.2522, 0.0542], ["S", 0.3512, 0.9191, 0.9998], ["S", 0.3511, 0.9186, 0.1122], ["Mo", 0.8472, 0.5805, 0.054], ["S", 0.5176, 0.2507, 0.9966], ["S", 0.5185, 0.2526, 0.1123], ["Mo", 0.0182, 0.9206, 0.0533], ["S", 0.6837, 0.5854, 0.9957], ["S", 0.683, 0.5847, 0.1124], ["Mo", 0.0141, 0.4162, 0.0529], ["S", 0.6821, 0.0828, 0.9961], ["S", 0.6843, 0.0836, 0.1119], ["N", 0.5115, 0.8871, 0.5747], ["O", 0.0949, 0.1786, 0.3168], ["Sr", 0.1364, 0.2122, 0.8224], ["O", 0.7522, 0.3558, 0.3522], ["O", 0.2567, 0.2621, 0.4995], ["O", 0.6075, 0.0995, 0.8604], ["Sr", 0.1902, 0.5646, 0.406], ["O", 0.9349, 0.2774, 0.821], ["O", 0.4862, 0.7162, 0.2829], ["Sr", 0.8095, 0.7087, 0.4455], ["O", 0.8397, 0.5569, 0.2386], ["O", 0.789, 0.2066, 0.6451], ["Sr", 0.1237, 0.8726, 0.817], ["O", 0.6745, 0.642, 0.7574], ["O", 0.4054, 0.6839, 0.6812], ["Sr", 0.8561, 0.5649, 0.7461], ["Sr", 0.0245, 0.8276, 0.2204], ["N", 0.3662, 0.8249, 0.389], ["Sr", 0.3366, 0.9762, 0.5935], ["N", 0.039, 0.1593, 0.7186], ["Sr", 0.4566, 0.8912, 0.902], ["Sr", 0.8588, 0.8975, 0.7432], ["O", 0.8934, 0.4262, 0.5374], ["O", 0.0923, 0.5268, 0.3121], ["La", 0.9621, 0.4511, 0.6282], ["O", 0.7863, 0.5237, 0.6458], ["Sr", 0.4845, 0.3865, 0.784], ["O", 0.176, 0.0564, 0.218], ["O", 0.0847, 0.843, 0.317], ["La", 0.8663, 0.2294, 0.7415], ["La", 0.811, 0.0448, 0.4449], ["O", 0.5166, 0.5654, 0.5737], ["La", 0.2297, 0.7525, 0.7082], ["O", 0.6872, 0.9883, 0.7548], ["Sr", 0.9215, 0.2655, 0.3301], ["Sr", 0.1902, 0.9014, 0.4058], ["Sr", 0.4416, 0.193, 0.482], ["La", 0.3439, 0.646, 0.5896], ["Sr", 0.4433, 0.8605, 0.4801], ["Sr", 0.0763, 0.3408, 0.5172], ["Sr", 0.3001, 0.455, 0.2955], ["O", 0.1442, 0.0424, 0.6086], ["O", 0.3714, 0.1588, 0.3912], ["O", 0.8924, 0.7455, 0.5354], ["Sr", 0.3046, 0.7908, 0.2953], ["O", 0.9841, 0.289, 0.4262], ["Sr", 0.5929, 0.2677, 0.6693], ["N", 0.2453, 0.6048, 0.5048], ["O", 0.4021, 0.9981, 0.6849], ["O", 0.6427, 0.797, 0.4625], ["Sr", 0.8119, 0.3769, 0.4451], ["N", 0.9425, 0.5987, 0.8311], ["Sr", 0.7499, 0.6833, 0.859], ["Sr", 0.6973, 0.1517, 0.556], ["N", 0.3755, 0.4829, 0.3896], ["O", 0.6178, 0.4342, 0.8576], ["O", 0.2994, 0.1225, 0.7872], ["Sr", 0.6983, 0.4882, 0.5565], ["O", 0.7497, 0.0082, 0.3544], ["O", 0.8393, 0.8894, 0.2519], ["La", 0.0798, 0.6769, 0.5164], ["Sr", 0.144, 0.5242, 0.8313], ["Sr", 0.5951, 0.599, 0.6699], ["Sr", 0.964, 0.1165, 0.6288], ["O", 0.5195, 0.2296, 0.5719], ["Sr", 0.9626, 0.7877, 0.6304], ["O", 0.1651, 0.3718, 0.8918], ["Sr", 0.0264, 0.144, 0.2187], ["Sr", 0.0357, 0.4839, 0.2181], ["O", 0.685, 0.3046, 0.7609], ["Sr", 0.6449, 0.635, 0.2566], ["O", 0.99, 0.6335, 0.4221], ["Sr", 0.4921, 0.0528, 0.7811], ["O", 0.1374, 0.3822, 0.6076], ["Sr", 0.5985, 0.9339, 0.667], ["O", 0.9836, 0.9685, 0.4246], ["Sr", 0.5513, 0.0811, 0.3702], ["N", 0.4053, 0.3302, 0.6822], ["Sr", 0.1845, 0.2313, 0.4067], ["O", 0.039, 0.4976, 0.7108], ["Sr", 0.6526, 0.9618, 0.2574], ["O", 0.3096, 0.7912, 0.7867], ["Sr", 0.2307, 0.4219, 0.7037], ["N", 0.5908, 0.7872, 0.868], ["O", 0.0528, 0.8206, 0.7182], ["O", 0.7547, 0.6761, 0.3506], ["La", 0.7486, 0.3418, 0.8567], ["N", 0.2067, 0.8445, 0.9004], ["O", 0.8846, 0.0796, 0.5312], ["La", 0.543, 0.4121, 0.3691], ["O", 0.1943, 0.3978, 0.2127], ["Sr", 0.074, 0.0087, 0.5187], ["Sr", 0.4937, 0.7156, 0.7835], ["O", 0.9456, 0.9448, 0.8278], ["Sr", 0.7051, 0.8226, 0.5563], ["O", 0.4892, 0.0465, 0.2836], ["O", 0.781, 0.8573, 0.6456], ["O", 0.2472, 0.9285, 0.4996], ["O", 0.1421, 0.7029, 0.607], ["Sr", 0.2996, 0.1221, 0.2901], ["Sr", 0.6413, 0.2866, 0.2553], ["N", 0.4937, 0.3872, 0.2873], ["La", 0.9244, 0.5962, 0.3346], ["N", 0.8435, 0.2285, 0.2428], ["Sr", 0.3339, 0.3044, 0.5924], ["O", 0.6403, 0.1232, 0.4627], ["La", 0.9247, 0.9361, 0.3319], ["O", 0.1854, 0.7357, 0.2145], ["Sr", 0.5485, 0.7473, 0.3708], ["La", 0.2264, 0.1004, 0.7056], ["Sr", 0.4424, 0.5248, 0.4807], ["O", 0.3042, 0.4636, 0.7869], ["Sr", 0.7901, 0.0296, 0.8562], ["O", 0.6313, 0.4513, 0.465], ["H", 0.8158, 0.5439, 0.2038], ["H", 0.2684, 0.4174, 0.1895], ["H", 0.2517, 0.787, 0.1887], ["H", 0.816, 0.2115, 0.2057], ["H", 0.2048, 0.9238, 0.9195], ["H", 0.128, 0.7575, 0.9168], ["H", 0.9808, 0.6309, 0.8664], ["H", 0.2502, 0.4082, 0.911]]}, "definitions": "The barrier for holes is the channel's valence edge less the insulator's, and that for electrons is the insulator's conduction edge less the channel's. By our own rule, the glass's valence edge passes over one filled level for every 20 anions, which in oxides usually puts it 0.2 to 0.7 eV under the highest, and with nitrogen can put it further. Its conduction edge passes over up to as many empty levels that are spread over fewer than ten atoms.", "notes_on_the_results": {"caveats": ["Half or more of this design's stacks partly crystallised, so its mean barriers aren't those of a wholly amorphous insulator."], "why_null": "Most of this design's stacks have no gap, so charge can cross their interfaces and pin the line-up. The mean barriers are left null, as are those of each stack with no gap."}, "run_times": ["r²SCAN and HSE06 on the channel in our DFT code, 2 runs (3 to 12 atoms): 8 to 30 s each on 16 vCPUs (AMD EPYC, Intel Xeon).", "melt, quench and vibrations of the glass with PET-MAD, 6 runs (100 atoms): 963 to 1,903 s each on 4 vCPUs (AMD EPYC, Intel Xeon).", "r²SCAN relaxation of the glass in our DFT code, 6 runs (100 atoms): 380 to 931 s each on 16 vCPUs (AMD EPYC, Intel Xeon).", "levels of the glass in our DFT code, once with HSE06 and twice with dielectric-dependent PBE0, 6 runs (100 atoms): 345 to 885 s each on 16 vCPUs (AMD EPYC, Intel Xeon).", "melt and quench of the film with PET-MAD, 16 runs (122 atoms): 843 to 2,478 s each on 4 vCPUs (AMD EPYC, Intel Xeon).", "relaxation of the sheet on the film with PET-MAD and D3, 16 runs (158 atoms): 174 to 564 s each on 4 vCPUs (AMD EPYC, Intel Xeon).", "r²SCAN+rVV10 relaxation of the stack in our DFT code, 16 runs (158 atoms): 90 to 187 s each on 16 vCPUs (AMD EPYC, Intel Xeon)."]}